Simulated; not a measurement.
{"formula": "Na2Co2MnO6", "space_group": "C2/m", "property": "magnetic ordering temperature, exchange couplings and magnons", "method": {"name": "r²SCAN+U (U = 2.3 eV on Co and 1.7 eV on Mn) fit to collinear orders' energies, with a classical Monte Carlo", "program": "The DFT code and UppASD 6.0.2", "known_error": "On oxides and fluorides with a U it was mostly too low, and came within a quarter of the measured ordering temperature for 7 of 9 in our first test but only 1 of 11 in a second, where it gave 0.1 to 2 times the measured one, and it was far too high for a ferromagnetic iodide."}, "notes": ["These values belong to the calculated collinear order, which may well not be the real one, and another order would have others.", "The couplings are from the energies of collinear orders, with the relaxed crystal held. 10 runs were made, in cells of up to 22 atoms. The k-meshes have 48 to 50 points.", "The model leaves out anisotropy, which can hold a collinear order against a small gain.", "The Curie–Weiss temperature is much rougher than an ordering temperature, and can have the wrong sign where couplings compete.", "A coupling's neighbours are the number of such pairs that an atom of its first site has, on average.", "With the same couplings, quantum spins S would have mean-field and Curie–Weiss temperatures (S + 1)/S times as large as these classical ones.", "With a U the couplings and magnons may still be too strong. Classical spins order too low, which can hide that in the temperature.", "The remaining notes are on the crystal's structure and ground state.", "In our tests on oxides, the gap in r²SCAN with a U missed measured ones by 0.5 eV on average, and was about as often too wide as too narrow.", "r²SCAN+U can choose the wrong magnetic order, or give one to a crystal that really has none."], "caution": "Some of these results are doubtful; see the notes after them.", "structure": {"cell": {"a": 4.909, "b": 8.512, "c": 5.642, "beta": 107.43}, "sites": [["Na", "4g", 0, 0.1692, 0], ["Co", "4h", 0, 0.3341, 0.5], ["Mn", "2c", 0, 0, 0.5], ["O", "4i", 0.2651, 0, 0.314], ["O", "8j", 0.2278, 0.1671, 0.6849]], "relaxed_in": "r²SCAN+U (U = 2.3 eV on Co and 1.7 eV on Mn)", "starting_structure": "a guess, made by putting other elements into another crystal's structure, and relaxing or resizing it with learned potentials"}, "values": {"curie_temperature_K": null, "mean_field_temperature_K": null, "curie_weiss_temperature_K": 1.6, "model_keeps_the_order": false, "magnon_bandwidth_meV": null, "mean_spins_with_what_they_induce_μB": {"Mn": 3.0}, "chief_couplings": [{"pair": "Mn–Mn", "distance_Å": 4.91, "neighbours": 2, "J_meV": 0.22}, {"pair": "Mn–Mn", "distance_Å": 4.91, "neighbours": 4, "J_meV": -0.02}, {"pair": "Mn–Mn", "distance_Å": 5.64, "neighbours": 2, "J_meV": 0.01}, {"pair": "Mn–Mn", "distance_Å": 6.27, "neighbours": 2, "J_meV": -0.04}, {"pair": "Mn–Mn", "distance_Å": 6.9, "neighbours": 4, "J_meV": 0.03}]}, "ground_state": {"method": "r²SCAN+U", "program": "dft", "energy_above_hull_meV_per_atom": 0, "magnetic_order": "ferromagnetic", "kind_of_order_is_decided_in_this_method": false}, "notes_on_the_results": {"notes": ["They are fitted to E = −Σ J e·e over pairs of unit vectors, so a positive J favours parallel spins. There are 5 couplings, out to 6.9 Å, which take in those of longer bonds. They have as many terms as there are energies, so nothing tests the fit. One of the orders lies 0.14 meV per spin below the calculated order.", "All of one atom's couplings add up to: Mn +0.41 meV.", "Cooled in UppASD, the model ends in another collinear order, 0.14 meV per spin below this order. That gain is 39.6% of the cooled state's energy. In that state the Mn–Mn pairs at 4.91 Å that are parallel in this order have a mean cosine of −0.33, and the Mn–Mn pairs at 6.27 Å that are parallel in this order have a mean cosine of −1.00.", "In a classical Monte Carlo (UppASD) the cooled state orders at 1.8 K, against 2.7 K in mean field. Since that state isn't the collinear order that was calculated, neither of its temperatures is given as a value.", "The remaining notes are on the crystal's structure and ground state.", "The magnetic order is undecided, since the lowest states are too close to rank with confidence.", "The gap depends on the order: in r²SCAN+U and on the same k-points, another state, with opposed spins and no net moment, has a gap that is 0.25 eV wider."]}, "run_times": {"this_property": ["r²SCAN+U single point, 6 runs (22 atoms, spin-polarised): from 42 s (48 k-points) to 77 s (50 k-points) on 4 vCPUs (Intel Xeon), summing to 6.0 min.", "r²SCAN+U single point, 4 runs (22 atoms, 48 k-points, spin-polarised): 20 to 46 s each on 16 vCPUs (Intel Xeon), summing to 1.9 min.", "UppASD, classical Heisenberg Monte Carlo temperature scan with the model's ground state (1 spin and 7 couplings per cell, supercells of some thousands of spins): 34 s on 16 vCPUs (AMD EPYC).", "Together these used 63 vCPU-minutes."]}}